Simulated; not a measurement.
{"formula": "V2RuIr", "space_group": "P2_1/m", "property": "magnetocrystalline anisotropy and orbital moments", "method": {"name": "r²SCAN with spin–orbit coupling, in the projected form, by second variation, summed by tetrahedra", "program": "dft", "known_error": "On 20 ferromagnetic metals in our tests, given their measured structures and orders, it had the measured easy direction for 16 and the anisotropy constant within a factor of two for 10, but another order can reverse its sign. r²SCAN has no unique form for spins that can tilt. On 60 random magnets with small cells, in the DFT code but with smearing, older PAW data and coarser k-meshes, the spin–orbit part in its multicollinear form, which we trust less, differed from the projected form's by a median of 21%, and had the other sign for 6. In the projected form, second variation came within 10% of self-consistent runs for 56 of the 58 of those that had both."}, "notes": ["With so heavy an element, second variation can be a third off a self-consistent result.", "The anisotropy is for 0 K, and includes the dipolar energy. We haven't tested the orbital moments against measurements.", "An element's sites are numbered as they come in the structure.", "The remaining notes are on the crystal's structure and ground state.", "r²SCAN can give a metal moments that are too large, or that the real one lacks, and can choose the wrong order."], "caution": "The crystal's structure or ground state is in some doubt; see the notes after the results.", "values": {"anisotropy_constant_MJ_per_m3": 0.36, "anisotropy_energy_meV_per_magnetic_atom": 0.12, "easy_axis": "[1 0 0.27]", "direction_is_clear_of_the_k_point_error": true, "spin_magnetisation_T": 0.13, "orbital_moments_μB": {"spins along [1 0 0.27]": {"V1": 0.012, "V2": -0.002, "Ir": 0.004}, "spins along [−0.12 0 1]": {"V1": 0.0, "V2": -0.002, "Ir": 0.004}}}, "structure": {"cell": {"a": 5.171, "b": 4.105, "c": 5.18, "beta": 98.83}, "sites": [["V", "2e", 0.0929, 0.25, 0.4034], ["V", "2e", 0.6484, 0.25, 0.8288], ["Ru", "2e", 0.6005, 0.25, 0.3459], ["Ir", "2e", 0.1575, 0.25, 0.9088]], "relaxed_in": "r²SCAN", "starting_structure": "a calculated one from the Alexandria database"}, "ground_state": {"method": "r²SCAN", "program": "dft", "energy_above_hull_meV_per_atom": 19, "magnetic_order": "ferromagnetic", "kind_of_order_is_decided_in_this_method": false}, "notes_on_the_results": {"notes": ["Spin–orbit coupling is added to the collinear state by second variation. In r²SCAN the spin moments within atomic spheres are V1 0.56, V2 −0.05 μB.", "The easiest direction is [1 0 0.27]. Spins along [−0.12 0 1] cost 0.121 meV per magnetic atom more, and along b, the hardest, 0.124. The barrier between the first two is K = 0.358 MJ/m³, to within about 0.044 from the k-points and how they are summed.", "In meV per magnetic atom, the energy along [−0.12 0 1] less that along [1 0 0.27] is made of +0.111 from spin–orbit coupling in second variation with smearing, +0.012 from removing the smearing and −0.001 from the dipolar fields between the atoms (without a sample's shape). Half the change in each element's spin–orbit energy is V −0.021, Ru −0.017, Ir +0.152. That splits what two elements cause together equally between them, and would add up to the first part if second order were exact.", "Orbital moments are means over a site's atoms, projected on orthogonalised (Löwdin) atomic orbitals, in second variation, and positive where parallel to the atom's spin.", "The anisotropy field 2|K|/M would be 7.1 T and the hardness 5.29, but no field, magnetic hardness or energy product is given as a value where μ₀M is under 0.2 T.", "The dipolar part is summed over the spin density of the run without spin–orbit coupling. It leaves out each atom's field on itself, taking an atom to be all the points that lie nearest to it.", "In its projected form, r²SCAN sees the spin density only along the direction that is being tested, so a tilt of the spins away from that direction has no exchange field.", "The finest k-mesh has 3,528 points. The directions' energies are summed on it by tetrahedra, which have no smearing but converge more slowly with the k-mesh. The density, the spin and orbital moments and the elements' shares have a Gaussian smearing of 0.1 eV. The PAW data and the cutoff, of 627 eV, are the defaults of the DFT code.", "The remaining notes are on the crystal's structure and ground state.", "The magnetic order is undecided, since the lowest states are too close to rank with confidence."]}, "run_times": {"this_property": ["r²SCAN single point (8 atoms, 441 k-points, spin-polarised): 43 s on 8 vCPUs (Intel Xeon).", "NumPy and SciPy, dipolar sum over the spin density: 4 s on 8 vCPUs (Intel Xeon).", "r²SCAN single point with force-theorem magnetic anisotropy, continued from the converged state (8 atoms, 441 k-points, 3,528-point k-mesh for the non-self-consistent bands, spin-polarised): 8.9 min on 8 vCPUs (Intel Xeon).", "Together these used 77 vCPU-minutes."]}}